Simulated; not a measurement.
{"formula": "PbBi6S10", "space_group": "R-3m", "property": "orbital make-up of the electronic states", "method": {"name": "r²SCAN+rVV10, with Löwdin's projections of the states", "program": "our DFT code", "known_error": "In our tests on 61 crystals, our DFT code and VASP agreed within 0.05 eV on a centre and 1 point on a share nine times in ten, but another choice of orbitals often changes a share by 10 to 60% of itself, and typically moves a centre by 0.1 eV, or by 0.3 for an early metal's d and 0.7 for a metal's p."}, "notes": ["Our DFT code projects the states on free atoms' orbitals, made orthogonal by Löwdin's method, and our own script averages over energy, so counts and shares are approximate.", "A shell's centre is the mean energy of the middle 80% of its filled states, over all its element's atoms, and its marks are the means around their 10% and 90% points. Its count includes its share of the bonds, so a formally empty shell has one too.", "Energies are from the valence-band top, and states are counted down to −17 eV. A shell may have gaps between its marks, so its centre is a mean and needn't be a level. Weight in a distant band can pull a mark far out, and the centre too.", "The shares of the highest filled and the lowest empty state are means over any states that are degenerate with them. Those within 0.3 eV can differ, since a flatter band nearby can outweigh that state.", "The rest of the states lies in shells that aren't named, such as most elements' outer s, or in no orbital, as between the atoms.", "These states are calculated without spin–orbit coupling, which would split Bi 6p and Pb 6p, and could mix or swap the make-up of the band edges.", "The remaining notes are on the crystal's structure and ground state.", "The ground state's two gaps alone don't show whether spin–orbit coupling has inverted the bands.", "Without spin–orbit coupling, the gap in r²SCAN+rVV10 of a compound of Pb, Bi or Po can be far wider than the real one, as it is in PbTe and Bi₂Te₃.", "With spin–orbit coupling a gap in r²SCAN+rVV10 is usually too narrow, unless the bands are inverted, so it needn't be nearer the real one than the gap without."], "structure": {"cell": {"a": 4.034, "c": 94.577}, "sites": [["Pb", "3a", 0, 0, 0], ["Bi", "6c", 0, 0, 0.2355], ["Bi", "6c", 0, 0, 0.2947], ["Bi", "6c", 0, 0, 0.4704], ["S", "6c", 0, 0, 0.0536], ["S", "6c", 0, 0, 0.1174], ["S", "6c", 0, 0, 0.1812], ["S", "6c", 0, 0, 0.3523], ["S", "6c", 0, 0, 0.4161]], "relaxed_in": "r²SCAN+rVV10", "starting_structure": "a guess, made by putting other elements into another crystal's structure, and relaxing or resizing it with learned potentials"}, "values": {"filled_shells": {"Pb 6s": {"electrons_per_atom": 1.9, "centre_eV": -6.96, "lower_mark_eV": -9.7, "upper_mark_eV": -1.1}, "Pb 6p": {"electrons_per_atom": 1.6, "centre_eV": null, "lower_mark_eV": null, "upper_mark_eV": -1.5}, "Bi 6s": {"electrons_per_atom": 2.0, "centre_eV": -10.12, "lower_mark_eV": -13.7, "upper_mark_eV": -3.0}, "Bi 6p": {"electrons_per_atom": 2.2, "centre_eV": null, "lower_mark_eV": null, "upper_mark_eV": -2.0}, "S 3p": {"electrons_per_atom": 4.6, "centre_eV": -2.4, "lower_mark_eV": -5.2, "upper_mark_eV": -0.6}}, "shares_within_0.3_eV_of_the_valence_band_top_percent": {"S 3p": 81, "Bi 6s": 11, "Pb 6s": 3, "Bi 6p": 2, "the rest": 3}, "shares_within_0.3_eV_of_the_conduction_band_bottom_percent": {"Bi 6p": 68, "S 3p": 8, "Bi 6s": 1, "Pb 6p": 1, "the rest": 22}, "shares_of_the_highest_filled_state_percent": {"S 3p": 81, "Bi 6s": 12, "Bi 6p": 2, "Pb 6s": 1, "the rest": 4}, "shares_of_the_lowest_empty_state_percent": {"Bi 6p": 72, "S 3p": 2, "Bi 6s": 1, "the rest": 25}}, "ground_state": {"method": "r²SCAN+rVV10", "program": "our DFT code", "energy_above_hull_meV_per_atom": 31, "magnetic_order": "none"}, "notes_on_the_results": {"notes": ["Part of Pb 6p lies far down, among the s bands, which pull its lower mark down to −12.7 eV, and can pull its centre too, which comes out at −4.47 eV, so neither is given as a value.", "Part of Bi 6p lies far down, among the s bands, which pull its lower mark down to −12.3 eV, and can pull its centre too, which comes out at −4.36 eV, so neither is given as a value."]}, "run_times": {"this_property": ["Our DFT code, r²SCAN+rVV10 single point with density of states (17 atoms, 9×9×9 k-mesh, 16×16×16 k-mesh for the density of states): 88 s on 16 vCPUs (AMD EPYC)."]}}